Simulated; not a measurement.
{"formula": "La2MgAu4Sn", "space_group": "P-3m1", "property": "optical response and colour of a metal", "method": {"name": "r²SCAN", "program": "dft", "known_error": "In our tests on 21 metals, its reflectance near 633 nm missed the measured one by 4 percentage points in the median, but by 19 to 28 in copper, TiN and AuAl₂, and in an earlier test by 38 in VN."}, "notes": ["The spectrum is that of independent particles, without local fields or spin–orbit coupling. The free electrons' damping isn't calculated, but taken as 0.1 eV. The transitions between bands are smeared by 0.1 eV, and their lifetimes, which would smooth peaks and dips, are left out.", "A reflectance is a flat surface's at normal incidence, and the colour is that of its mirror reflection in daylight. They and ε are means over polarisations. The film is free-standing and has that mean ε, and the sunlight is AM1.5G. The sphere is far smaller than the wavelength, and a value for a range is a mean over photon energy.", "r²SCAN puts the filled d bands of Au too high, so any transitions from them begin too low, in a true metal by some tenths of an eV. r²SCAN misplaces the f levels of La, so the transitions from or to them are unreliable.", "The lowest plasmon is taken as the first energy at which ε₁ rises through zero with an ε₂ under 2, or under 5 if that zero is sharp. The strongest peak of energy loss can lie far higher. Over 8 eV ε₁ often grazes zero, so the plasmon can be many eV wide, and another zero could have counted. Its energy hasn't been tested against measurement."], "structure": {"cell": {"a": 4.799, "c": 9.536}, "sites": [["La", "2d", "1/3", "2/3", 0.2567], ["Mg", "1a", 0, 0, 0], ["Au", "2d", "1/3", "2/3", 0.6096], ["Au", "2d", "1/3", "2/3", 0.9285], ["Sn", "1b", 0, 0, 0.5]], "relaxed_in": "r²SCAN", "starting_structure": "a calculated one from the Open Quantum Materials Database"}, "values": {"unscreened_plasma_energy_of_free_electrons_eV": 3.87, "least_unscreened_plasma_energy_over_polarisations_eV": 3.23, "polarisation_of_plasmon_and_onset": "across c", "lowest_plasmon_eV": 11.94, "interband_onset_eV": null, "reflectance_percent": {"450 nm": 46, "550 nm": 55, "633 nm": 55, "650 nm": 55}, "permittivity_at_633_nm": {"ε1": -3.4, "ε2": 15}, "interband_ε2": {"0.5 eV": 68, "0.75 eV": 48, "1 eV": 30, "1.25 eV": 21, "1.5 eV": 16, "2 eV": 15, "3 eV": 9.4, "5 eV": 7.3}, "plasmonic_quality_−ε1/ε2_at_633_nm": 0.22, "colour_CIELAB": {"L*": 78, "a*": 0, "b*": 8, "C*": 8}, "sunlight_absorbed_by_an_opaque_piece_percent": 41, "daylight_through_a_10_nm_film_percent": 33, "width_of_hyperbolic_range_eV": 0.0, "absorption_of_a_small_sphere_in_water_um2_per_um3": {"400 to 700 nm": 23, "700 to 1350 nm": 6.6}, "mean_interband_ε2_from_800_to_2500_nm": 33}, "ground_state": {"method": "r²SCAN", "program": "dft", "energy_above_hull_meV_per_atom": 62, "magnetic_order": "none"}, "notes_on_the_results": {"notes": ["The free electrons' plasma energy is 3.87 eV (4.1 across c and 3.2 along c). The plasmon is given for light polarised across c, where the crystal conducts best. That polarisation's ε₁ first rises through zero at 3.12 eV, but with an ε₂ of 7.2 that is too damped to count as a plasmon. The lowest zero that is sharp, or has little loss, is the plasmon at 11.94 eV.", "For light polarised across c, the ε₂ of the transitions between bands is already over 1 at 0.3 eV, the lowest energy that is looked at, so no onset is given. A clear window, in which it stays under 1 just above the plasmon, is looked for only where the plasmon lies under 5 eV.", "At 633 nm, by axis, ε is −5.4 + 15i across c and 0.70 + 16i along c. Depending on the polarisation, it reflects 58% across c and 49% along c, a contrast of 9 points.", "The absorption of a small sphere of it in water has no strong, clear peak between 0.5 and 5 eV, but rises to 66 μm² per μm³ by 5 eV. The sphere's plasmon needs ε₁ near −3.5 and a small ε₂.", "From 5.49 eV to 6.28 eV, ε₁ is negative for one polarisation and positive for another, and that is the widest of several such stretches. But to count as hyperbolic it has to be larger in size than ε₂ in both, and no such range is 0.05 eV wide. Within that stretch it comes nearest at 5.64 eV, where ε is −0.88 + 6.6i across c and 0.35 + 5.2i along c."]}, "run_times": {"this_property": ["r²SCAN single point with independent-particle optics (8 atoms, 405 k-points, 140 bands, k·p interpolation between the k-points): 78 s on 4 vCPUs (AMD EPYC)."]}}